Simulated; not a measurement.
{"formula": "Ni6SnSb", "space_group": "Pmm2", "property": "Mössbauer parameters", "of": {"nucleus": "121Sb"}, "method": {"name": "r²SCAN", "program": "dft", "known_error": "In our tests its isomer shifts missed 16 measured ones by 0.5 mm/s on average, and its quadrupole couplings missed 83 measured ones of various elements, three of them Sb's, by 10% in the median."}, "notes": ["The parameters are for atoms at rest. Velocities are for the γ ray of 37.13 keV. The coupling is eQVzz, for the ground level's tabulated quadrupole moment Q of −543 mb (Stone, IAEA, INDC(NDS)-0833, 2021).", "The isomer shift is against InSb, from the density at the nucleus by a straight line that is fitted to the measured shifts of 16 sites. In our tests that line put InSb itself at +0.47 mm/s, and not at zero. How well it ranks similar crystals hasn't been tested.", "Spin–orbit coupling is left out, which can move the gradients at and beside Sn and Sb. In our tests it moved some heavy elements' by next to nothing, and Bi's in Bi₂Se₃ by over half."], "values": {"sites": {"Sb": {"isomer_shift_mm_per_s": 3.63, "quadrupole_coupling_mm_per_s": -0.75, "Vzz_1e21_V_per_m2": 1.71, "asymmetry": 0.12, "Vzz_axis": "along b (towards a neighbouring Ni)"}}}, "structure": {"cell": {"a": 4.238, "b": 5.272, "c": 4.484}, "sites": [["Ni", "1a", 0, 0, 0], ["Ni", "1d", 0.5, 0.5, 0.3822], ["Ni", "2g", 0, 0.2482, 0.5165], ["Ni", "2h", 0.5, 0.2468, 0.8611], ["Sn", "1b", 0, 0.5, 0.0127], ["Sb", "1c", 0.5, 0, 0.3643]], "relaxed_in": "r²SCAN", "starting_structure": "a calculated one from the Materials Project"}, "ground_state": {"method": "r²SCAN", "program": "dft", "energy_above_hull_meV_per_atom": 17, "magnetic_order": "none"}, "notes_on_the_results": {"notes": ["By Löwdin's projections, Sb's valence shell holds 1.56 s and 3.68 p electrons, of which the p orbital along the axis of Vzz holds 1.20 electrons, and the two across it 1.24 each on average. These counts move charge from anions to cations, so they compare only between sites with like neighbours, and to about 0.03 electron. In our tests an imbalance of under 0.2 electron followed the gradient poorly. In a few test crystals an s electron was worth about −19 mm/s of shift, and a p electron +1."]}, "run_times": {"this_property": ["r²SCAN single point with electric field gradients, 2 runs (8 atoms): 25 s (1,872 k-points) and 39 s (3,960 k-points) on 16 vCPUs (AMD EPYC).", "r²SCAN single point (8 atoms, 882 k-points): 73 s on 4 vCPUs (AMD EPYC).", "Together these used 22 vCPU-minutes."]}}